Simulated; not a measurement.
{"formula": "CrP4O12", "space_group": "C2/c", "property": "relaxed structure and formation energy", "method": {"name": "r²SCAN+U (U = 1 eV on Cr)", "program": "dft", "known_error": "On oxides and halides with a U in our tests, it missed measured formation enthalpies by 0.03 eV per atom and volumes by 1% on average. Its competing phases and elements may have used any of our builds. Put on one zero, their energies agreed within 0.13 meV per atom in nine of ten, but about one magnetic run in fifty ended in another state."}, "notes": ["The hull is built from a list of measured and predicted phases of these elements, in the same method. Most of those were relaxed by a learned potential and then loosely by DFT, which in a few left the potential's cell as it was.", "The energies of the metals with a U, and of O₂, F₂ and Cl₂, each have a shift that is fitted to measured formation enthalpies.", "A label such as P1 counts that element's sites, in the structure's order.", "The formation energy is relative to Cr's fitted energy, black P (measured enthalpies usually start from red P or else from white P, which lies higher) and O₂'s fitted energy.", "r²SCAN+U can choose the wrong magnetic order, or give one to a crystal that really has none."], "caution": "Some of these results are doubtful; see the notes after them.", "structure": {"cell": {"a": 9.275, "b": 13.602, "c": 7.417, "beta": 112.25}, "sites": [["Cr", "4e", 0, 0.1335, 0.25], ["P", "8f", 0.0565, 0.3349, 0.0975], ["P", "8f", 0.1364, 0.078, 0.6966], ["O", "4e", 0, 0.3909, 0.25], ["O", "4e", 0, 0.8753, 0.25], ["O", "8f", 0.059, 0.3435, 0.6005], ["O", "8f", 0.1208, 0.0316, 0.1856], ["O", "8f", 0.1122, 0.2326, 0.1805], ["O", "8f", 0.1438, 0.1269, 0.5188], ["O", "8f", 0.2131, 0.3939, 0.123]], "relaxed_in": "r²SCAN+U (U = 1 eV on Cr)", "before_relaxation": {"source": "a calculated one from the Alexandria database", "space_group": "C2/c", "cell": {"a": 9.482, "b": 13.978, "c": 7.641, "beta": 109.59}, "sites": [["Cr", "4e", 0, 0.1301, 0.25], ["P", "8f", 0.0729, 0.3326, 0.1124], ["P", "8f", 0.1312, 0.0786, 0.6868], ["O", "4e", 0, 0.3868, 0.25], ["O", "4e", 0, 0.8756, 0.25], ["O", "8f", 0.0315, 0.3465, 0.5808], ["O", "8f", 0.1201, 0.029, 0.1818], ["O", "8f", 0.1196, 0.2318, 0.1841], ["O", "8f", 0.1378, 0.1281, 0.5148], ["O", "8f", 0.2232, 0.393, 0.1428]]}}, "values": {"formation_energy_eV_per_atom": -2.243, "energy_above_hull_meV_per_atom": 74, "band_gap_eV": 0.18, "gap_is_direct": false, "least_direct_gap_eV": 0.2, "density_g_per_cm3": 2.82, "volume_Å3_per_atom": 12.74, "magnetic_order": "ferromagnetic", "kind_of_order_is_decided_in_this_method": true, "net_moment_μB_per_formula_unit": 2.0, "dimensions_of_bonding": 3, "is_polar": false, "nearest_neighbours_Å": {"P–O": 1.46, "Cr–O": 1.89}, "neighbours": {"Cr": "6 O (2 at 1.89, 2 at 1.94 and 2 at 1.95 Å) [CrO₆ octahedron, angles 87 to 94°]", "P1 and P2": "4 O at 1.46 to 1.61 Å", "O1, O2 and O7": "2 P at 1.57 to 1.61 Å (123 to 134° apart)", "O3": "1 P at 1.46 Å", "O4, O5 and O6": "1 P at 1.50 to 1.53 Å and 1 Cr at 1.89 to 1.95 Å (P–O–Cr 128 to 138°)"}, "lowest_mixture_of_other_formulas": [{"formula": "CrP3O9", "space_group": "P2_1/c", "share_of_atoms": 0.765, "formation_energy_eV_per_atom": -2.431, "structure_is_from": "the Materials Project"}, {"formula": "P2O5", "space_group": "Pnma", "share_of_atoms": 0.206, "formation_energy_eV_per_atom": -2.224, "structure_is_from": "the Materials Project"}, {"formula": "O2", "share_of_atoms": 0.029}], "energy_above_that_mixture_meV_per_atom": 74}, "notes_on_the_results": {"notes": ["DFT reaches this structure both by itself and after a learned potential has taken the relaxation's first steps. No distortion of lower symmetry was looked for, except any that an order of spins or orbitals brings, so the crystal may be unstable against one.", "Through its 6 O, Cr shares corners with 6 P. Through its 4 O, P1 shares corners with 1 Cr and 2 P (P–O–P 123 to 134°). Through its 4 O, P2 shares corners with 2 Cr and 2 P (P–O–P 133 to 134°).", "No other structure of this formula was found to lie lower.", "Occupations of the d shells' natural orbitals, out of 1 for each spin, with U = 1 eV on Cr: Cr, majority 0.97 × 2, 0.63, 0.33, 0.32 and minority 0.27, 0.26, 0.14, 0.11, 0.10.", "The electrons with a U may settle in several states, and this is the lowest that a search found in this cell.", "The band gap is indirect, from Γ to a point near k = (0.49, 0, −0.24). Both edges of the gap belong to the majority spin. The least direct gap within one spin lies at Γ. Here k is in the reciprocal axes of the conventional cell.", "In our tests on oxides of tetravalent or pentavalent Cr, so narrow a gap in r²SCAN with a U was typically a quarter of HSE06's. So it may be several times too narrow, though the only one that we could set against measurement was too wide."]}, "run_times": {"relaxation_and_ground_state": ["The learned potential PET-OMat, first guess at the structure, which DFT may not use (34 atoms): 11 s on 4 vCPUs (AMD EPYC).", "r²SCAN+U single point, 29 runs: from 9 s (34 atoms, 48 k-points, light settings) to 4.4 min (136 atoms, 32 k-points, spin-polarised) on 16 vCPUs (AMD EPYC), summing to 22 min.", "r²SCAN+U search for the lowest filling of the orbitals, 3 runs (34 atoms, spin-polarised, light settings): from 43 s to 10 min (both of those: 8 k-points) on 4 vCPUs (AMD EPYC), summing to 14 min.", "r²SCAN+U relaxation, 3 runs (34 atoms, spin-polarised): from 24 s (48 k-points, 2 steps) to 1.9 min (80 k-points, 10 steps) on 16 vCPUs (AMD EPYC), summing to 2.9 min.", "r²SCAN+U single point with band energies, 2 runs (34 atoms, 128 k-points, spin-polarised): 41 s (bands at 15 k-points) and 78 s (bands at 113 k-points) on 16 vCPUs (AMD EPYC).", "Together these used 8.0 vCPU-hours."]}}